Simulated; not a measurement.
{"formula": "Rb3ScBi2", "space_group": "Ibam", "property": "refractive index and optical absorption", "method": {"name": "r²SCAN+rVV10 by independent particles, moved to HSE06's gap, without excitons, local fields, phonons or spin–orbit coupling", "program": "dft", "known_error": "In our tests on 54 crystals with direct gaps over 1.2 eV, it missed the refractive index measured below the gap by 3% on average, while Abbe numbers were about a quarter too high, and absorption near the edge was often only half the measured."}, "notes": ["If p, d or f levels of Bi form a band edge, spin–orbit coupling mixes them, which can brighten a weak or forbidden transition, though not one that parity forbids, and can shrink the spread between polarisations.", "The onsets share the error of HSE06's gap. In our tests on 56 compounds of Tl, Pb or Bi, HSE06 without spin–orbit coupling missed the measured gap by 0.5 eV on average, and was usually too wide.", "The remaining notes are on the crystal's structure and ground state.", "Without spin–orbit coupling, the gap in r²SCAN+rVV10 of a compound of Pb, Bi or Po can be far wider than the real one, as it is in PbTe and Bi₂Te₃.", "With spin–orbit coupling a gap in r²SCAN+rVV10 is usually too narrow, so it needn't be nearer the real one than the gap without."], "caution": "Some of these results are doubtful; see the notes after them.", "structure": {"cell": {"a": 8.775, "b": 16.342, "c": 7.477}, "sites": [["Rb", "4a", 0, 0, 0.25], ["Rb", "8j", 0.2122, 0.3183, 0], ["Sc", "4b", 0.5, 0, 0.25], ["Bi", "8j", 0.1875, 0.5968, 0]], "relaxed_in": "r²SCAN+rVV10", "starting_structure": "a guess, made by putting other elements into another crystal's structure, and relaxing or resizing it with learned potentials"}, "values": {"refractive_index_at_long_wavelengths": 2.62, "electronic_permittivity": 6.86, "refractive_index_at_589_nm": 3.28, "refractive_index_at_589_nm_by_polarisation": {"along a": 3.44, "along b": 3.41, "along c": 3.09}, "birefringence_at_long_wavelengths": 0.22, "birefringence_at_589_nm": 0.343, "abbe_number": null, "onset_of_direct_absorption_at_1_per_μm_eV": 1.56, "onset_above_band_gap_eV": 0.65, "onset_of_direct_absorption_at_10_per_μm_eV": 1.95, "direct_absorption_at_589_nm_per_μm": 27, "efficiency_of_an_ideal_solar_cell_0.5_μm_thick_by_direct_absorption_percent": 15.5}, "ground_state": {"method": "r²SCAN+rVV10", "program": "dft", "energy_above_hull_meV_per_atom": 0, "magnetic_order": "none"}, "notes_on_the_results": {"notes": ["Every transition is moved up by 0.16 eV, which makes the least direct gap 0.91 eV, as in HSE06. That is also its band gap.", "The transition across r²SCAN+rVV10's least direct gap, at Γ, is forbidden or nearly so: its Kane energy 2|p|²/m is under 0.01 eV. The first transition at that point whose mean Kane energy is 1 eV or more lies 0.65 eV higher.", "Direct absorption that is under 1 per μm, but can still matter in a thick piece, begins at the least direct gap of 0.91 eV.", "Some polarisation reaches 1 per μm at 1.55 eV, and at 1.70 eV all of them do, a spread of 0.15 eV. By axis, it is first reached at 1.70 eV along a, 1.70 eV along b and 1.55 eV along c.", "Up to 8 eV, the mean ε₂, smoothed by 0.1 eV, has peaks of 7.7 at 2.2 eV, 8.7 at 3.0 eV and 7.7 at 3.6 eV.", "Light of 589 nm lies above the direct gap, so the index there is the real part of a complex one, which we haven't tested and which can change fast with the wavelength. The mean index doesn't rise from 656 nm to 486, where it is 3.38 and 2.75, so it has no Abbe number.", "Sunlight (AM1.5G) offers 52.1 mA/cm² above the band gap of 0.91 eV, of which a film 500 nm thick on a mirror, with no reflection at its front, absorbs 27.8. With only the radiative loss of a perfect absorber with that gap, a film's efficiency would be 15.5%.", "Spin–orbit coupling, which is left out, narrows the least direct gap by 0.18 eV, and may move the onsets by as much."]}, "run_times": {"this_property": ["HSE06 single point with band energies (12 atoms, 32 k-points, bands at 2 k-points): 32 s on 32 vCPUs (Intel Xeon).", "r²SCAN+rVV10 single point with independent-particle optics (12 atoms, 72 k-points, 36-point k-mesh for the optics, 166 bands, k·p interpolation between the k-points): 2.5 min on 4 vCPUs (Intel Xeon).", "r²SCAN+rVV10 single point with independent-particle optics (12 atoms, 72 k-points, 1 k-point for the optics, 33 empty bands): 95 s on 4 vCPUs (Intel Xeon).", "Together these used 33 vCPU-minutes."]}}